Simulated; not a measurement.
{"formula": "BaPdSi", "space_group": "P2_13", "property": "optical response and colour of a metal", "method": {"name": "r²SCAN", "program": "dft", "known_error": "In our tests on 21 metals, its reflectance near 633 nm missed the measured one by 4 percentage points in the median, but by 19 to 28 in copper, TiN and AuAl₂, and in an earlier test by 38 in VN."}, "notes": ["The spectrum is that of independent particles, without local fields or spin–orbit coupling. The free electrons' damping isn't calculated, but taken as 0.1 eV. The transitions between bands are smeared by 0.1 eV, and their lifetimes, which would smooth peaks and dips, are left out.", "A reflectance is a flat surface's at normal incidence, and the colour is that of its mirror reflection in daylight. They and ε are means over polarisations. The film is free-standing and has that mean ε, and the sunlight is AM1.5G. The sphere is far smaller than the wavelength, and a value for a range is a mean over photon energy. The dip is the lowest clear local minimum from 390 to 750 nm, and its place is only rough.", "The lowest plasmon is taken as the first energy at which ε₁ rises through zero with an ε₂ under 2, or under 5 if that zero is sharp. The strongest peak of energy loss can lie far higher. Over 8 eV ε₁ often grazes zero, so the plasmon can be many eV wide, and another zero could have counted. Its energy hasn't been tested against measurement."], "caution": "The crystal's structure or ground state is in some doubt; see the notes after the results.", "values": {"unscreened_plasma_energy_of_free_electrons_eV": 2.24, "lowest_plasmon_eV": 11.02, "interband_onset_eV": null, "reflectance_percent": {"450 nm": 49, "550 nm": 52, "633 nm": 48, "650 nm": 47}, "permittivity_at_633_nm": {"ε1": 6.8, "ε2": 18}, "dip_in_reflectance": {"wavelength_nm": 740, "reflectance_percent": 41}, "interband_ε2": {"0.5 eV": 27, "0.75 eV": 27, "1 eV": 25, "1.25 eV": 23, "1.5 eV": 15, "2 eV": 18, "3 eV": 12, "5 eV": 5.3}, "colour_CIELAB": {"L*": 77, "a*": -4, "b*": 2, "C*": 5}, "sunlight_absorbed_by_an_opaque_piece_percent": 50, "daylight_through_a_10_nm_film_percent": 24, "absorption_of_a_small_sphere_in_water_um2_per_um3": {"400 to 700 nm": 17, "700 to 1350 nm": 6.6}, "mean_interband_ε2_from_800_to_2500_nm": 24}, "structure": {"cell": {"a": 6.703}, "sites": [["Ba", "4a", 0.1132, 0.1132, 0.1132], ["Pd", "4a", 0.845, 0.845, 0.845], ["Si", "4a", 0.4047, 0.4047, 0.4047]], "relaxed_in": "r²SCAN", "starting_structure": "a calculated one from the Materials Project"}, "ground_state": {"method": "r²SCAN", "program": "dft", "energy_above_hull_meV_per_atom": 0, "magnetic_order": "none"}, "notes_on_the_results": {"notes": ["The mean ε₁ first rises through zero at 0.40 eV, but with an ε₂ of 39 that is too damped to count as a plasmon. The lowest zero that is sharp, or has little loss, is the plasmon at 11.02 eV.", "Up to 8 eV, the mean ε₂ of the transitions between bands has local peaks of 20 at 2.2 eV and 7.6 at 4.0 eV. It is already over 1 at 0.3 eV, the lowest energy that is looked at, so no onset is given. A clear window, in which it stays under 1 just above the plasmon, is looked for only where the plasmon lies under 5 eV.", "Between 0.5 and 5 eV, a small sphere of it in water absorbs with its most prominent peak at 3.34 eV, where its cross-section for each volume is 60 μm² per μm³ and ε is −2.3 + 5.8i. By 5 eV that cross-section has risen further, to 78. The sphere's plasmon needs ε₁ near −3.5 and a small ε₂.", "The remaining notes are on the crystal's structure and ground state.", "Learned potentials relaxed some other structures of this formula and put them higher, and DFT didn't calculate them, so one may still be lower."]}, "run_times": {"this_property": ["r²SCAN single point with independent-particle optics (12 atoms, 250 k-points, 124 empty bands): 13 min on 4 vCPUs (AMD EPYC)."]}}